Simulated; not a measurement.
{"formula": "BiB3O6", "space_group": "Pca2_1", "property": "point defect", "of": {"defect": "Si on B's site", "site": ["B", "4a", 0.0723, 0.6717, 0.5529]}, "method": {"name": "r²SCAN supercell at one k-point, searched from several starting structures in PBEsol, corrected for its size, and set against HSE06's band edges", "program": "VASP 6.6.1, with our DFT code for the band edges and the permittivity, and pydefect 0.10.1 for the correction"}, "notes": ["Only the nearest neighbours are listed, so longer bonds may be left out. In such a compound of Bi, HSE06's gap may be too wide as well as too narrow, and the levels' depths err with it. The edges' error also passes into the formation energies of charged states, and of those with a shallow or localised carrier.", "The remaining notes are on the crystal's structure and ground state.", "With spin–orbit coupling a gap in r²SCAN is usually too narrow, so it needn't be nearer the real one than the gap without."], "caution": "Some of these results are doubtful; see the notes after them.", "structure": {"cell": {"a": 18.464, "b": 4.461, "c": 4.288}, "sites": [["Bi", "4a", 0.1622, 0.1548, 0], ["B", "4a", 0.0016, 0.8245, 0.0808], ["B", "4a", 0.0723, 0.6717, 0.5529], ["B", "4a", 0.2128, 0.634, 0.5298], ["O", "4a", 0.0181, 0.8722, 0.7263], ["O", "4a", 0.0602, 0.3617, 0.628], ["O", "4a", 0.0679, 0.7365, 0.2231], ["O", "4a", 0.1458, 0.7572, 0.6621], ["O", "4a", 0.2116, 0.3093, 0.5374], ["O", "4a", 0.2244, 0.7466, 0.2114]], "relaxed_in": "r²SCAN", "starting_structure": "a calculated one from the Materials Project"}, "values": {"host_band_gap_eV": 5.37, "stable_charges": [1, 0], "further_charges_may_be_stable": true, "transition_levels": [{"charges": "+1/0", "above_valence_band_eV": 4.55, "below_conduction_band_eV": 0.82, "kind": "electron localised at the defect"}], "formation_energy_with_fermi_level_at_valence_band_top_eV": {"+1": -1.63, "0": 2.92, "-1": 8.36}, "formation_energy_with_fermi_level_in_mid_gap_eV": 1.05, "growth_for_these_energies": {"favours_the_defect": "most", "chemical_potentials_from_elements_at_0_K_eV": {"Si": -4.33, "B": -2.95}, "in_equilibrium_with": ["elemental Bi", "solid SiO₂ from the Materials Project"]}, "unpaired_electrons": {"+1": 0, "0": 1}, "capture_of_a_carrier": {"charge_before": 0, "captures": "hole", "zero_phonon_line_eV": 4.55, "relaxation_energy_eV": 1.22, "mean_phonon_energy_meV": 68, "huang_rhys_factor": null, "classical_barrier_to_nonradiative_capture_eV": 2.29, "emission_peak_if_radiative_eV": 3.34, "emission_width_at_300_K_eV": 0.73}}, "ground_state": {"method": "r²SCAN", "program": "our DFT code", "energy_above_hull_meV_per_atom": 0, "magnetic_order": "none"}, "notes_on_the_results": {"notes": ["Charges from +1 to −1 were calculated, in a supercell of 160 atoms whose images lie 8.9 Å apart. There, at one mean-value k-point, away from Γ, VASP relaxed 14 defect structures with PBEsol, and then, with r²SCAN, the best at each charge that the defect held. A relaxation stops, often at its first step in the second functional, once it is predicted to gain under 4 meV more in the first or 8 meV in the second, and that gain is counted. One that runs out of steps may have up to 50 meV left. The size correction (after Kumagai and Oba) uses a static permittivity of 16 to 27 by axis. Of three sites it is on the one that is lowest at a charge of +1, by 0.03 and 0.36 eV in PBEsol. Its other charges were started only there, and on another site its levels may differ.", "Aligned by the mean electrostatic potential, HSE06's valence-band top lies 0.68 eV below r²SCAN's, and its conduction-band bottom 0.25 eV above r²SCAN's, whose gap is 4.45 eV with the supercell's settings. These values leave out spin–orbit coupling, which narrows the ground state's gap by 1.05 eV. Unless it is said below, a deep level stays put while those edges move, so its depth changes by that edge's shift.", "At the level (+1/0) the electron is localised on a single Bi (one with 5 O neighbours). Its energy is taken from the orbital that it fills, in the distorted cell with that orbital empty, since r²SCAN would spread it out, and moves with the conduction-band bottom from r²SCAN to HSE06. It isn't known whether the defect can turn negative, since no starting structure put a second electron into the first one's distortion.", "At a charge of +1, it has 4 O at 1.59 to 1.64 Å, where B had 4 O at 1.44 to 1.54 Å. At a charge of 0 the defect has the localised electron. 69% of its orbital is on one Bi, with 6% on one O nearby. The Bi's 5 bonds to O, of 2.32 to 2.43 Å, change by between −0.05 and +0.44 Å. The Bi moves 0.35 Å relative to those neighbours.", "At a charge of −1 it or the atoms near it can rearrange, but the best such structure that was found misses being stable by 0.06 eV where it comes nearest: it has 3 O at 1.61 to 1.69 Å, where B had 4 O at 1.44 to 1.54 Å (of which 1 O is now 2.66 Å away), and lies 0.9 Å off the site.", "At a charge of 0 the defect can capture a hole from the valence-band top, which frees 4.55 eV. The atoms then move, by 5.3 amu^½ Å in mass-weighted distance, and give 1.22 eV to phonons, so the emission peaks at 3.34 eV. Of that relaxation, 0.23 eV is the correction for the cell's size, mostly for the ions' polarisation beyond it. The motion and its forces are only those within the cell. By the forces that set off that motion, the phonons' mean energy is 68 meV, and so the Huang–Rhys factor is 18. That makes the band 0.68 eV wide at half its height in the cold, and 0.73 eV at 300 K. The two states' parabolas cross 2.3 eV up, which is the classical barrier to capture without light. Any error in HSE06's gap passes into these energies. Stiff modes rule the phonons' mean energy, and far softer ones the atoms' motion, so that Huang–Rhys factor can't be trusted. The hole is taken from its band's edge, though by this method it first traps itself in this crystal, by 0.62 eV, which would lower the zero-phonon line by as much. In our tests in GaN, this method's emission peaks were 0.15 to 0.9 eV too low.", "By this method an electron also traps itself in the perfect crystal, by 0.61 eV, so no more than the rest of its depth binds it to the defect.", "O₂ is taken as no richer than at 1000 K and 1 bar, and all else is at 0 K. With the Fermi level less than 1.63 eV above the valence-band top its energy is below zero, so it would form until it had pushed the Fermi level back.", "The remaining notes are on the crystal's structure and ground state.", "Without spin–orbit coupling, a wide gap in r²SCAN of an oxide of Bi is typically within about 10% of the measured edge of absorption."], "on_the_method": {"known_error": "Twenty donors' levels were 0.15 eV from measured ones on average, but the seven deeper than 0.1 eV were 0.4 off and the worst 1.4; formation energies were 0.5 eV off for Schottky and Frenkel pairs, nearly all in halides, and a like calculation of neutral oxygen vacancies was 0.8 eV off."}}, "run_times": {"this_property": ["Our DFT code, r²SCAN single point (40 atoms, 30 k-points): 19 s on 4 vCPUs (AMD EPYC).", "Our DFT code, HSE06 single point with band energies (40 atoms, 18 k-points, bands at 5 k-points): 3.0 min on 16 vCPUs (AMD EPYC).", "Our DFT code, r²SCAN single point with band energies (40 atoms, 50 k-points, bands at 4 k-points): 15 s on 16 vCPUs (AMD EPYC).", "Our DFT code, r²SCAN DFPT Γ-point phonons, permittivity and Born charges with their ground state (40 atoms, 30 k-points, further k-points of its own for the field's response): 2.3 min on 16 vCPUs (AMD EPYC).", "pydefect, finite-size charge corrections, 23 runs: 2 to 16 s each on 4 vCPUs (AMD EPYC), summing to 85 s.", "Its runs, timed or not, include those on the perfect crystal, and any on an element, but not those behind its hull of competing phases."]}}